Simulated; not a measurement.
{"formula": "La2Co2Cu", "space_group": "Immm", "property": "magnetic moments under pressure", "method": {"name": "r²SCAN, from cells of slightly less and more volume with the shape and atoms relaxed, at 0 K", "program": "dft", "known_error": "In our tests of r²SCAN on three strongly magnetic metals, the net moment's fall with pressure was within 12% of the measured one in two of them, but three times too small in YFe₂, and in 29 crystals whose d ln m/d ln V was 1 or more, another meta-GGA found no magnetic order in half, and typically differed by a factor of two in the rest."}, "notes": ["The remaining notes are on the crystal's structure and ground state.", "r²SCAN puts the magnetic metals Cr, Fe and Co too low in energy beside many of their compounds, so one that has been made can seem unstable, most of all where that element is among its competing phases.", "r²SCAN can give a metal moments that are too large, or that the real one lacks, and can choose the wrong order."], "caution": "The crystal's structure or ground state is in some doubt; see the notes after the results.", "structure": {"cell": {"a": 4.557, "b": 4.802, "c": 9.137}, "sites": [["La", "4i", 0, 0, 0.3106], ["Co", "4g", 0, 0.2503, 0], ["Cu", "2b", 0, 0.5, 0.5]], "relaxed_in": "r²SCAN", "starting_structure": "a guess, made by putting other elements into a known structure and scaling its cell"}, "values": {"log_moment_slope_with_log_volume": 1.57, "hydrostatic_bulk_modulus_GPa": 69.1}, "ground_state": {"method": "r²SCAN", "program": "dft", "energy_above_hull_meV_per_atom": 87, "magnetic_order": "antiferromagnetic"}, "notes_on_the_results": {"notes": ["With 2% less and more volume (steps of 0.02 in ln V), and the shape and atoms relaxed, in the same magnetic order, the pressure changes by +1.44 and −1.32 GPa, which is a bulk modulus of 69.1 GPa. Each 1% of volume changes a by 0.23%, b by 0.25% and c by 0.52%.", "The integral of the spin density's size, which is 0.80 μB per atom, changes by −3.15% when squeezed and by +3.12% when stretched, so d ln m/d ln V is 1.57.", "The remaining notes are on the crystal's structure and ground state.", "The crystal's relaxation moved far from the starting structure."]}, "run_times": {"this_property": ["r²SCAN relaxation in a fixed cell, 8 runs (10 atoms, 448 k-points, spin-polarised): from 18 s (1 step) to 45 s (3 steps) on 16 vCPUs, summing to 3.8 min."]}}